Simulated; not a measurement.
{"formula": "NaBeMnSe3", "space_group": "Cmcm", "property": "Bader charges", "method": {"name": "r²SCAN, with Bader's analysis of the density", "program": "our DFT code", "known_error": "In our tests on over 100 crystals, our DFT code's and VASP's mean charges of an element differed by 0.01 e in the median, and by about 0.3 e at most, in perchlorates, where our DFT code's match a calculation with all the electrons."}, "notes": ["Sites are numbered by element in the order of the structure's list, and are given only where an element's atoms differ by 0.05 e or more.", "A Bader charge is not an oxidation state: in a salt it's usually smaller, and in an alloy it also counts how the atoms share the space.", "Our own script averages the atoms' charges, and gives any maximum of the density on a bond between two like atoms of a non-metal or metalloid to those atoms.", "Electrons between the atoms, as in an electride, count as an atom's unless the density has a maximum there.", "The remaining notes are on the crystal's structure and ground state.", "Without a U, r²SCAN can turn an insulating sulfide or selenide with moments into a metal, as r²SCAN did GaV₄S₈ in our tests, though most such metals had no gap in HSE06 either.", "r²SCAN can give a metal moments that are too large, or that the real one lacks, and can choose the wrong order."], "structure": {"cell": {"a": 3.651, "b": 13.359, "c": 10.258}, "sites": [["Na", "4c", 0, 0.251, 0.25], ["Be", "4c", 0, 0.5268, 0.25], ["Mn", "4a", 0, 0, 0], ["Se", "4c", 0, 0.9275, 0.25], ["Se", "8f", 0, 0.3789, 0.57]], "relaxed_in": "r²SCAN", "starting_structure": "a calculated one from the Open Quantum Materials Database"}, "values": {"mean_charges_e": {"Na": 0.87, "Be": 1.64, "Mn": 1.21, "Se": -1.24}, "charges_of_unlike_sites_e": {"Se1": -1.41, "Se2": -1.16}, "mean_basin_volumes_Å3": {"Na": 10.2, "Be": 2.3, "Mn": 11.2, "Se": 33.8}}, "ground_state": {"method": "r²SCAN", "program": "our DFT code", "energy_above_hull_meV_per_atom": 33, "magnetic_order": "antiferromagnetic"}, "run_times": {"this_property": ["Our DFT code, r²SCAN single point with Bader charges (24 atoms, 270 k-points, spin-polarised): 3.1 min on 16 vCPUs (Intel Xeon)."]}}